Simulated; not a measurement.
{"formula": "C30H30N2O16Y2", "space_group": "P-1", "property": "Bader charges", "method": {"name": "r²SCAN+rVV10, with Bader's analysis of the density", "program": "our DFT code", "known_error": "In our tests on over 100 crystals, our DFT code's and VASP's mean charges of an element differed by 0.01 e in the median, and by about 0.3 e at most, in perchlorates, where our DFT code's match a calculation with all the electrons."}, "notes": ["Sites are numbered by element in the order of the structure's list, and are given only where an element's atoms differ by 0.05 e or more.", "A Bader charge is not an oxidation state: in a salt it's usually smaller, and in an alloy it also counts how the atoms share the space.", "Our own script averages the atoms' charges, and gives any maximum of the density on a bond between two like atoms of a non-metal or metalloid to those atoms.", "The remaining notes are on the crystal's structure and ground state.", "The gap in r²SCAN+rVV10 is typically 20 to 30% too narrow, by our tests."], "caution": "The crystal's structure or ground state is in some doubt; see the notes after the results.", "values": {"mean_charges_e": {"N": -1.31, "H": 0.15, "Y": 2.34, "C": 0.46, "O": -1.28}, "charges_of_unlike_sites_e": {"H1": 0.03, "H2": 0.11, "H3": 0.08, "H4": 0.05, "H5": 0.65, "H6": 0.05, "H7": 0.08, "H8": 0.06, "H9": 0.11, "H10": 0.64, "H11": 0.09, "H12": 0.06, "H13": 0.11, "H14": 0.11, "H15": 0.08, "C1": 0.32, "C2": -0.03, "C3": -0.03, "C4": -0.04, "C5": -0.03, "C6": -0.04, "C7": -0.02, "C8": 1.69, "C9": 0.33, "C10": 1.51, "C11": 1.68, "C12": 1.7, "C13": -0.04, "C14": -0.04, "C15": -0.03, "O1": -1.28, "O2": -1.29, "O3": -1.28, "O4": -1.26, "O5": -1.28, "O6": -1.27, "O7": -1.27, "O8": -1.32}, "mean_basin_volumes_Å3": {"N": 11.4, "H": 5.6, "Y": 12.0, "C": 9.2, "O": 16.0}}, "structure": {"cell": {"a": 8.499, "b": 10.203, "c": 10.746, "alpha": 61.94, "beta": 71.1, "gamma": 83.46}, "sites": [["N", "2i", 0.1219, 0.2252, 0.2925], ["H", "2i", 0.0883, 0.91, 0.5524], ["H", "2i", 0.0337, 0.7728, 0.5118], ["H", "2i", 0.0346, 0.3321, 0.8877], ["H", "2i", 0.0565, 0.1516, 0.1632], ["H", "2i", 0.0747, 0.4141, 0.6118], ["H", "2i", 0.1279, 0.7202, 0.6521], ["H", "2i", 0.1396, 0.1626, 0.7333], ["H", "2i", 0.1657, 0.0224, 0.2833], ["H", "2i", 0.2502, 0.6211, 0.9815], ["H", "2i", 0.2301, 0.4197, 0.6612], ["H", "2i", 0.2972, 0.9706, 0.8894], ["H", "2i", 0.2733, 0.1806, 0.1208], ["H", "2i", 0.3475, 0.3397, 0.175], ["H", "2i", 0.4688, 0.739, 0.6964], ["H", "2i", 0.5188, 0.9446, 0.7448], ["Y", "2i", 0.3688, 0.5653, 0.3411], ["C", "2i", 0.0415, 0.7962, 0.5986], ["C", "2i", 0.0173, 0.4063, 0.9364], ["C", "2i", 0.0791, 0.0911, 0.85], ["C", "2i", 0.0886, 0.892, 0.0862], ["C", "2i", 0.1405, 0.5691, 0.9894], ["C", "2i", 0.1576, 0.4744, 0.9258], ["C", "2i", 0.167, 0.9841, 0.9362], ["C", "2i", 0.1826, 0.7714, 0.1749], ["C", "2i", 0.1562, 0.14, 0.2105], ["C", "2i", 0.2323, 0.3249, 0.2652], ["C", "2i", 0.3258, 0.4449, 0.8473], ["C", "2i", 0.4478, 0.7637, 0.4409], ["C", "2i", 0.4844, 0.8533, 0.6107], ["C", "2i", 0.4757, 0.8852, 0.472], ["C", "2i", 0.5099, 0.9676, 0.6382], ["O", "2i", 0.1115, 0.6887, 0.3124], ["O", "2i", 0.1821, 0.4664, 0.5789], ["O", "2i", 0.2092, 0.398, 0.3348], ["O", "2i", 0.33, 0.7507, 0.1131], ["O", "2i", 0.3398, 0.3639, 0.7833], ["O", "2i", 0.3859, 0.7954, 0.3392], ["O", "2i", 0.4529, 0.502, 0.8423], ["O", "2i", 0.4845, 0.6313, 0.517]], "relaxed_in": "r²SCAN+rVV10", "starting_structure": "a measured one from the Crystallography Open Database"}, "ground_state": {"method": "r²SCAN+rVV10", "program": "our DFT code", "energy_above_hull_meV_per_atom": 147, "magnetic_order": "none"}, "notes_on_the_results": {"notes": ["The basins leave out 4% of the cell, where the density is under 0.001 electrons per bohr³.", "The remaining notes are on the crystal's structure and ground state.", "Its volume ends 6% smaller than in the measured structure from which it began."]}, "run_times": {"this_property": ["Our DFT code, r²SCAN+rVV10 single point with Bader charges (80 atoms, 60 k-points): 55 s on 16 vCPUs (AMD EPYC)."]}}